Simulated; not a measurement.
{"material": "amorphous Nb₀.₈Sn₀.₂O₂.₄ on GaN", "family": "amorphous insulators on GaN and silicon carbide", "design": {"channel": "GaN", "host": "Nb", "guest": "Sn", "share": 0.2, "nitrogen": 0}, "what": "one cell of amorphous Nb₀.₈Sn₀.₂O₂.₄", "formula": "Nb24Sn6O72", "method": "Quenched from the melt with the learned potential PET-MAD, which also gave the vibrations, and relaxed with its cell in r²SCAN (our DFT code). The gap with vibrations is from one snapshot, so its difference from the gap at rest is noisy. A gap is at Γ. It passes over one filled level for every 20 anions, and up to as many empty ones that are spread over fewer than ten atoms. The number of empty levels that are passed over is 1 in r²SCAN, 1 in HSE06, and in dielectric-dependent PBE0 1 at rest and 0 in the snapshot. So those four gaps may not all end on the same level. With no empty level passed over in each, and the same filled ones, the gaps would be 3.37, 4.42, 4.98 and 4.53 eV. Our DFT code is version 0.2.0, and VASP is version 6.6.1, in our patched build r10. PET-MAD gives forces in two ways, as the gradient of its energy and by a quicker direct prediction, which needn't agree with it. This cell was quenched with the gradient, and the glasses in the method's own check against measurements with the direct forces. The optical permittivity is from r²SCAN in VASP.", "check_against_measurements": {"summary": "Barriers for holes were compared with 18 photoemission values from three groups, mostly of simple oxides on GaN. A change of insulator within one group's values was 0.63 eV off, against 1.03 eV for predicting no change, but among the metal oxides alone it was hardly better than predicting no change. Barriers for electrons failed the same check (1.6 eV off, no better than no change), and oxynitrides, the interface's own dipole and the other properties are unchecked.", "properties": {"barrier for holes": {"bar": "missed, with an error in a change of 0.63 eV, where 0.5 was allowed and predicting no change gives 1.03", "least_change_taken_as_resolved": "0.65 eV"}}, "failed": {"barrier for electrons": "an error in a change of 1.63 eV, against a bar of 0.50 and 1.60 for predicting no change"}}, "known_limit": "Against 12 measured cases on GaN and SiC, ten of this method's conduction edges were within about 0.8 eV, as often high as low. MgO's was about 3 eV too low, and that of an oxide of Al and Ti 1.5 eV too high. So a change in the barrier for electrons between insulators was no better than predicting none.", "caveats": ["By our own rule, a cell is partly crystallised if its cations' strongest Bragg peak is over half a perfect crystal's. Glassy ones have 0.15 to 0.4 of it, and some lie between.", "The hybrid's gaps of these glasses can miss those of real films by about 2 eV either way. Silica's is 9.9 eV against a measured 8.9 (Afanas'ev and Stesmans, 2000), and MgO's barriers on GaN are 2.3 eV for holes and 0.1 for electrons, against a measured 1.2 and 2.8 (Supardan and colleagues, 2019)."], "quench_ps": 14.4, "partly_crystallised": false, "density_g_cm3": 4.498, "optical_permittivity_zz": 4.382, "gap_ev": {"r2scan": 3.56, "hse06": 4.602, "dielectric_dependent_pbe0": 5.164, "dielectric_dependent_pbe0_with_vibrations": 4.533}, "cations": {"Nb": {"anions_around": 5.625, "median_bond_angstrom": 1.966}, "Sn": {"anions_around": 5.333, "median_bond_angstrom": 2.028}}, "largest_force_left_ev_angstrom": 0.28, "structure_from_learned_potential": {"lattice_angstrom": [[11.732, 0.0, 0.0], [0.0, 11.732, 0.0], [0.0, 0.0, 11.732]], "sites_fractional": [["O", 0.8583, 0.816, 0.4947], ["O", 0.6083, 0.2506, 0.8008], ["O", 0.1425, 0.1533, 0.3152], ["O", 0.7571, 0.6755, 0.2878], ["Nb", 0.6834, 0.2457, 0.658], ["Sn", 0.6198, 0.5762, 0.0137], ["O", 0.7161, 0.2971, 0.0031], ["Nb", 0.4114, 0.1023, 0.5601], ["O", 0.9425, 0.2969, 0.8905], ["O", 0.5339, 0.6922, 0.9322], ["Nb", 0.8069, 0.7764, 0.6657], ["O", 0.3746, 0.0542, 0.4132], ["O", 0.3065, 0.6463, 0.9339], ["O", 0.7466, 0.4539, 0.3825], ["O", 0.5892, 0.7861, 0.1807], ["Nb", 0.3075, 0.593, 0.3669], ["Nb", 0.0981, 0.8611, 0.243], ["Nb", 0.0489, 0.8679, 0.5665], ["O", 0.181, 0.8524, 0.8732], ["Nb", 0.4853, 0.851, 0.2679], ["O", 0.4012, 0.4868, 0.4822], ["O", 0.4104, 0.502, 0.2571], ["O", 0.9943, 0.7145, 0.9622], ["Nb", 0.9821, 0.3721, 0.7473], ["O", 0.7702, 0.9061, 0.2912], ["O", 0.1986, 0.4728, 0.3095], ["O", 0.8682, 0.15, 0.0976], ["O", 0.0, 0.0345, 0.5358], ["O", 0.4539, 0.9887, 0.1825], ["O", 0.4012, 0.9908, 0.6629], ["O", 0.3949, 0.2142, 0.9093], ["O", 0.7839, 0.6235, 0.6124], ["O", 0.943, 0.5144, 0.8019], ["Nb", 0.1556, 0.6026, 0.6501], ["O", 0.7961, 0.7323, 0.8167], ["O", 0.3532, 0.2543, 0.3057], ["O", 0.3816, 0.9626, 0.9148], ["O", 0.7229, 0.5256, 0.8809], ["O", 0.7636, 0.6717, 0.0562], ["O", 0.6891, 0.1429, 0.2595], ["O", 0.0507, 0.7027, 0.5814], ["Nb", 0.9003, 0.1522, 0.5347], ["Nb", 0.7946, 0.7969, 0.1737], ["Nb", 0.7798, 0.5231, 0.2518], ["O", 0.4874, 0.2844, 0.1089], ["O", 0.1661, 0.6828, 0.2843], ["O", 0.7693, 0.0442, 0.4817], ["Sn", 0.868, 0.6151, 0.9228], ["O", 0.3848, 0.7971, 0.757], ["Nb", 0.1514, 0.7135, 0.9654], ["Sn", 0.9947, 0.157, 0.2252], ["O", 0.94, 0.8704, 0.6879], ["O", 0.6404, 0.4986, 0.1602], ["O", 0.0713, 0.8588, 0.401], ["O", 0.3887, 0.7256, 0.3184], ["O", 0.2415, 0.9383, 0.2679], ["O", 0.0891, 0.4611, 0.6436], ["O", 0.7599, 0.9179, 0.0684], ["Nb", 0.2813, 0.0973, 0.2768], ["Nb", 0.888, 0.3215, 0.0397], ["O", 0.2836, 0.126, 0.1191], ["O", 0.9038, 0.1957, 0.3655], ["O", 0.8861, 0.4788, 0.0392], ["Nb", 0.5662, 0.2921, 0.9545], ["O", 0.797, 0.1393, 0.674], ["O", 0.5557, 0.1722, 0.5799], ["O", 0.6032, 0.407, 0.6203], ["O", 0.2274, 0.0876, 0.7988], ["Nb", 0.4454, 0.47, 0.6318], ["O", 0.6814, 0.8572, 0.6143], ["O", 0.15, 0.3167, 0.8021], ["O", 0.0225, 0.9929, 0.1989], ["O", 0.585, 0.1107, 0.0077], ["O", 0.5397, 0.5834, 0.7209], ["O", 0.3297, 0.5713, 0.7], ["O", 0.135, 0.5676, 0.0676], ["Sn", 0.7068, 0.5144, 0.7107], ["O", 0.2463, 0.6354, 0.5031], ["O", 0.7589, 0.2648, 0.5016], ["Nb", 0.098, 0.5548, 0.2186], ["O", 0.1661, 0.8035, 0.0956], ["Sn", 0.4175, 0.0759, 0.0307], ["O", 0.3903, 0.3535, 0.7208], ["O", 0.9468, 0.5319, 0.259], ["O", 0.8043, 0.3692, 0.7076], ["O", 0.5673, 0.8851, 0.3984], ["O", 0.9497, 0.7778, 0.1907], ["Nb", 0.7314, 0.9008, 0.4515], ["Nb", 0.4179, 0.6644, 0.8245], ["Sn", 0.7174, 0.0729, 0.109], ["Nb", 0.4593, 0.3526, 0.2502], ["O", 0.0212, 0.2971, 0.1319], ["Nb", 0.7365, 0.2756, 0.3384], ["O", 0.5792, 0.3191, 0.349], ["O", 0.1814, 0.9002, 0.6407], ["O", 0.1375, 0.6496, 0.7946], ["O", 0.2986, 0.196, 0.6173], ["O", 0.5243, 0.4431, 0.9458], ["Nb", 0.2812, 0.2377, 0.7829], ["O", 0.9795, 0.2625, 0.619], ["Nb", 0.2844, 0.9331, 0.7893], ["O", 0.8066, 0.3432, 0.2097]]}, "structure_after_r2scan": {"lattice_angstrom": [[11.639, 0.276, -0.201], [0.276, 11.373, 0.043], [-0.201, 0.043, 11.429]], "sites_fractional": [["O", 0.8763, 0.8004, 0.4566], ["O", 0.6044, 0.2654, 0.814], ["O", 0.165, 0.1703, 0.3395], ["O", 0.7607, 0.7256, 0.275], ["Nb", 0.6718, 0.2315, 0.6658], ["Sn", 0.6035, 0.6182, 0.0243], ["O", 0.7177, 0.3024, 0.0195], ["Nb", 0.3951, 0.1048, 0.5737], ["O", 0.9409, 0.2884, 0.905], ["O", 0.5389, 0.7197, 0.8971], ["Nb", 0.84, 0.7689, 0.6364], ["O", 0.3634, 0.0145, 0.4426], ["O", 0.3236, 0.6378, 0.9303], ["O", 0.764, 0.4808, 0.4059], ["O", 0.5152, 0.7345, 0.1391], ["Nb", 0.2764, 0.5815, 0.3548], ["Nb", 0.1311, 0.8468, 0.2339], ["Nb", 0.0624, 0.8904, 0.5451], ["O", 0.1699, 0.8393, 0.8698], ["Nb", 0.4581, 0.8283, 0.2541], ["O", 0.378, 0.4546, 0.4708], ["O", 0.384, 0.4946, 0.2455], ["O", 0.9987, 0.7066, 0.9803], ["Nb", 0.9712, 0.3548, 0.7514], ["O", 0.7449, 0.9417, 0.2425], ["O", 0.183, 0.4331, 0.3039], ["O", 0.8837, 0.1599, 0.1282], ["O", 0.019, 0.0394, 0.4697], ["O", 0.4795, 0.9831, 0.1873], ["O", 0.4025, 0.0203, 0.7056], ["O", 0.3992, 0.2191, 0.9224], ["O", 0.786, 0.6164, 0.6154], ["O", 0.9344, 0.507, 0.7992], ["Nb", 0.1328, 0.59, 0.6465], ["O", 0.8412, 0.758, 0.7964], ["O", 0.3901, 0.2172, 0.3456], ["O", 0.3713, 0.95, 0.9379], ["O", 0.7158, 0.5509, 0.879], ["O", 0.7633, 0.7005, 0.04], ["O", 0.6842, 0.1825, 0.2639], ["O", 0.0237, 0.7276, 0.6164], ["Nb", 0.8874, 0.1076, 0.5486], ["Nb", 0.822, 0.8216, 0.1397], ["Nb", 0.7866, 0.5529, 0.2692], ["O", 0.4907, 0.2956, 0.1293], ["O", 0.1543, 0.6488, 0.2595], ["O", 0.7685, 0.0245, 0.4534], ["Sn", 0.8695, 0.6222, 0.9138], ["O", 0.3618, 0.8034, 0.7321], ["Nb", 0.1589, 0.6841, 0.9654], ["Sn", 0.0118, 0.1637, 0.2584], ["O", 0.9219, 0.9453, 0.6282], ["O", 0.6588, 0.5306, 0.1651], ["O", 0.1215, 0.8351, 0.4014], ["O", 0.3677, 0.7107, 0.3385], ["O", 0.2887, 0.9153, 0.2564], ["O", 0.0622, 0.4521, 0.6292], ["O", 0.7984, 0.9489, 0.0377], ["Nb", 0.294, 0.0887, 0.2924], ["Nb", 0.8777, 0.3268, 0.0503], ["O", 0.2964, 0.1336, 0.1347], ["O", 0.9035, 0.2089, 0.382], ["O", 0.9029, 0.4872, 0.0424], ["Nb", 0.5556, 0.3052, 0.9661], ["O", 0.772, 0.1074, 0.6885], ["O", 0.5391, 0.1745, 0.5812], ["O", 0.5963, 0.4041, 0.6126], ["O", 0.2108, 0.095, 0.824], ["Nb", 0.4323, 0.4572, 0.623], ["O", 0.702, 0.8422, 0.5774], ["O", 0.1441, 0.3303, 0.8103], ["O", 0.0756, 0.0036, 0.2118], ["O", 0.5912, 0.1164, 0.0189], ["O", 0.5279, 0.5832, 0.7032], ["O", 0.3159, 0.5669, 0.6884], ["O", 0.1515, 0.5343, 0.0556], ["Sn", 0.6968, 0.5115, 0.7095], ["O", 0.2025, 0.6126, 0.4976], ["O", 0.7579, 0.2456, 0.5174], ["Nb", 0.0805, 0.4877, 0.1914], ["O", 0.1927, 0.7869, 0.0919], ["Sn", 0.4267, 0.0738, 0.0402], ["O", 0.3917, 0.3437, 0.7264], ["O", 0.9491, 0.5584, 0.2609], ["O", 0.7953, 0.3585, 0.7151], ["O", 0.5712, 0.8373, 0.3695], ["O", 0.9718, 0.8066, 0.1906], ["Nb", 0.7353, 0.8736, 0.4117], ["Nb", 0.4146, 0.6702, 0.8059], ["Sn", 0.7271, 0.0836, 0.1287], ["Nb", 0.4552, 0.3494, 0.2763], ["O", 0.0278, 0.3195, 0.1613], ["Nb", 0.7472, 0.3003, 0.3537], ["O", 0.5876, 0.3651, 0.3635], ["O", 0.1804, 0.9306, 0.6401], ["O", 0.1333, 0.6188, 0.8057], ["O", 0.269, 0.2017, 0.6212], ["O", 0.5255, 0.465, 0.9605], ["Nb", 0.2727, 0.2386, 0.7892], ["O", 0.9655, 0.2217, 0.6433], ["Nb", 0.2711, 0.934, 0.8061], ["O", 0.816, 0.3723, 0.2237]]}, "run_times": ["r²SCAN and HSE06 on the channel's crystal in our DFT code (4 atoms): 11 s on 16 vCPUs (Intel Xeon).", "melt and quench of the insulator on the channel with PET-MAD, 10 runs (279 atoms): 1,299 to 2,410 s each on 16 vCPUs (AMD EPYC).", "r²SCAN relaxation of the stack in our DFT code, 10 runs (369 atoms): 455 to 1,884 s each on 16 vCPUs (Intel Xeon).", "melt, quench and vibrations of the glass with PET-MAD, on its energy's gradient, 6 runs (102 atoms): 2,597 to 2,821 s each on 4 vCPUs (AMD EPYC).", "r²SCAN relaxation of the glass in our DFT code, 6 runs (102 atoms): 143 to 684 s each on 16 vCPUs (AMD EPYC).", "levels of the glass in our DFT code, once with HSE06 and twice with dielectric-dependent PBE0, 6 runs (102 atoms): 307 to 449 s each on 16 vCPUs (AMD EPYC, Intel Xeon)."]}